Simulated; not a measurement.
{"formula": "CsCoUS3", "space_group": "Cmcm", "property": "Bader charges", "method": {"name": "r²SCAN+rVV10, with Bader's analysis of the density", "program": "our DFT code", "known_error": "In our tests on over 100 crystals, our DFT code's and VASP's mean charges of an element differed by 0.01 e in the median, and by about 0.3 e at most, in perchlorates, where our DFT code's match a calculation with all the electrons."}, "notes": ["A Bader charge is not an oxidation state: in a salt it's usually smaller, and in an alloy it also counts how the atoms share the space.", "Our own script averages the atoms' charges, and gives any maximum of the density on a bond between two like atoms of a non-metal or metalloid to those atoms.", "Electrons between the atoms, as in an electride, count as an atom's unless the density has a maximum there.", "The values leave out spin–orbit coupling.", "The remaining notes are on the crystal's structure and ground state.", "A partly filled 5f shell has several states in r²SCAN, and a calculation can end in one that is up to 0.1 eV per atom above the lowest, with another gap and another ranking of the magnetic orders.", "The ground state's moments on uranium are the spins alone, without the orbital moments that spin–orbit coupling brings. The real moments on uranium, and their order, may be quite different, or they may vanish.", "r²SCAN puts the filled 5f levels of uranium too high and the empty ones too low, which can close a gap, and then makes its magnetic order unreliable.", "r²SCAN+rVV10 can give a metal moments that are too large, or that the real one lacks, and can choose the wrong order."], "structure": {"cell": {"a": 3.925, "b": 15.288, "c": 10.338}, "sites": [["Cs", "4c", 0, 0.2652, 0.25], ["Co", "4c", 0, 0.5419, 0.25], ["U", "4a", 0, 0, 0], ["S", "4c", 0, 0.9518, 0.25], ["S", "8f", 0, 0.3834, 0.56]], "relaxed_in": "r²SCAN+rVV10", "starting_structure": "a calculated one from the Alexandria database"}, "values": {"mean_charges_e": {"Cs": 0.81, "Co": 0.63, "U": 2.0, "S": -1.15}, "mean_basin_volumes_Å3": {"Cs": 35.7, "Co": 13.3, "U": 19.3, "S": 29.0}}, "ground_state": {"method": "r²SCAN+rVV10", "program": "our DFT code", "energy_above_hull_meV_per_atom": null, "magnetic_order": "ferrimagnetic", "kind_of_order_is_decided_in_this_method": false}, "notes_on_the_results": {"notes": ["The remaining notes are on the crystal's structure and ground state.", "Without a U, r²SCAN+rVV10 can turn an insulating sulfide or selenide with moments into a metal, as r²SCAN did GaV₄S₈ in our tests.", "The d and f electrons can settle in several states here, and a plain start needn't reach the lowest. So after a first relaxation and search of the magnetic orders, our DFT code searched for it, on coarse settings and with no symmetry imposed. The r²SCAN+rVV10 structure and order were then found again, starting from that search's orbitals. A lower state may still exist, as in a larger cell. The crystal isn't compared with competing phases, since their orbitals weren't searched in that way. The ground state wasn't run with spin–orbit coupling."]}, "run_times": {"this_property": ["Our DFT code, r²SCAN+rVV10 single point with Bader charges (12 atoms, 320 k-points, spin-polarised): 3.8 min on 4 vCPUs (Intel Xeon)."]}}